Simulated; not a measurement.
{"formula": "Fe5CoSi2", "space_group": "P-4m2", "property": "Bader charges", "method": {"name": "r²SCAN, with Bader's analysis of the density", "program": "our DFT code", "known_error": "In our tests on over 100 crystals, our DFT code's and VASP's mean charges of an element differed by 0.01 e in the median, and by about 0.3 e at most, in perchlorates, where our DFT code's match a calculation with all the electrons."}, "notes": ["Sites are numbered by element in the order of the structure's list, and are given only where an element's atoms differ by 0.05 e or more.", "A Bader charge is not an oxidation state: in a salt it's usually smaller, and in an alloy it also counts how the atoms share the space.", "Our own script averages the atoms' charges, and gives any maximum of the density on a bond between two like atoms of a non-metal or metalloid to those atoms.", "Electrons between the atoms, as in an electride, count as an atom's unless the density has a maximum there.", "The remaining notes are on the crystal's structure and ground state.", "r²SCAN puts the magnetic metals Cr, Fe and Co too low in energy beside many of their compounds, so one that has been made can seem unstable, most of all where that element is among its competing phases.", "r²SCAN can give a metal moments that are too large, or that the real one lacks, and can choose the wrong order."], "structure": {"cell": {"a": 3.98, "c": 5.56}, "sites": [["Fe", "1a", 0, 0, 0], ["Fe", "1b", 0.5, 0.5, 0], ["Fe", "1c", 0.5, 0.5, 0.5], ["Fe", "2g", 0, 0.5, 0.2495], ["Co", "1d", 0, 0, 0.5], ["Si", "2g", 0, 0.5, 0.7427]], "relaxed_in": "r²SCAN", "starting_structure": "a guess, made by putting other elements into another crystal's structure, and relaxing or resizing it with learned potentials"}, "values": {"mean_charges_e": {"Fe": 0.09, "Co": -0.32, "Si": -0.05}, "charges_of_unlike_sites_e": {"Fe1": -0.05, "Fe2": 0.0, "Fe3": -0.1, "Fe4": 0.29}, "mean_basin_volumes_Å3": {"Fe": 10.5, "Co": 11.1, "Si": 12.2}}, "ground_state": {"method": "r²SCAN", "program": "our DFT code", "energy_above_hull_meV_per_atom": 11, "magnetic_order": "ferromagnetic"}, "run_times": {"this_property": ["Our DFT code, r²SCAN single point with Bader charges (8 atoms, 972 k-points, spin-polarised): 92 s on 4 vCPUs (AMD EPYC)."]}}